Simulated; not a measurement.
{"formula": "TlSr2OsO6", "space_group": "P1", "property": "effective masses", "method": {"name": "r²SCAN without spin–orbit coupling or phonons, as the bare bands' conductivity masses, averaged over each edge's carriers at 300 K", "program": "The DFT code and BoltzTraP2 26.3.1"}, "notes": ["A carrier's mass is the harmonic mean over directions.", "The distance to the next band is the least at one k-point, among the states within 0.1 eV of the edge.", "A density-of-states mass is that of one band with both spins which would hold as many carriers.", "The moments are held in their order, which a real crystal may have lost at 300 K. Another order, even of nearly the same energy, can halve or double a heavy mass.", "Coordinates of k are in the reciprocal axes of the conventional cell.", "The remaining notes are on the crystal's structure and ground state.", "The ground state's two gaps alone don't show whether spin–orbit coupling has inverted the bands.", "The magnetic orders were compared without spin–orbit coupling, which is strong on Os, and can change which is lowest.", "r²SCAN can choose the wrong magnetic order, or give one to a crystal that really has none."], "caution": "Some of these results are doubtful; see the notes after them.", "values": {"electron_mass_mₑ": 4.3, "electron_masses_by_direction_mₑ": {"at 25° from [11−1]": 2.5, "at 24° from [1−11]": 3.8, "at 18° from [011]": 24}, "electron_density_of_states_mass_mₑ": 4.2, "effective_density_of_conduction_states_at_300_K_per_cm3": 2.1e+20, "conduction_bottom_at": "near k = (0, 0.22, 0.46)", "distance_to_the_next_conduction_band_of_its_spin_eV": 0.04, "distance_to_the_conduction_bottom_of_the_other_spin_eV": 0.08, "hole_mass_mₑ": 4.4, "hole_masses_by_direction_mₑ": {"at 30° from [11−1]": 2.8, "at 20° from [1−1−1]": 4.2, "at 24° from [101]": 11}, "hole_density_of_states_mass_mₑ": 4.1, "effective_density_of_valence_states_at_300_K_per_cm3": 2.1e+20, "valence_top_at": "near k = (0.26, 0.4, −0.22)", "distance_to_the_next_valence_band_of_its_spin_eV": 0.05, "distance_to_the_valence_top_of_the_other_spin_eV": 0.58}, "structure": {"cell": {"a": 5.819, "b": 6.024, "c": 10.361, "alpha": 74.14, "beta": 89.49, "gamma": 62.23}, "sites": [["Tl", "1a", 0, 0, 0], ["Tl", "1a", 0.4726, 0.0559, 0.4208], ["Sr", "1a", 0.1177, 0.7036, 0.3837], ["Sr", "1a", 0.3385, 0.3051, 0.0439], ["Sr", "1a", 0.5529, 0.862, 0.7819], ["Sr", "1a", 0.8513, 0.2776, 0.6301], ["Os", "1a", 0.2003, 0.5723, 0.7077], ["Os", "1a", 0.6375, 0.6567, 0.1995], ["O", "1a", 0.0082, 0.8068, 0.816], ["O", "1a", 0.1363, 0.3035, 0.8119], ["O", "1a", 0.2304, 0.8599, 0.5873], ["O", "1a", 0.3311, 0.924, 0.2441], ["O", "1a", 0.3934, 0.3374, 0.5981], ["O", "1a", 0.4388, 0.4885, 0.2147], ["O", "1a", 0.4759, 0.8599, 0.0159], ["O", "1a", 0.5211, 0.4451, 0.816], ["O", "1a", 0.7595, 0.897, 0.1961], ["O", "1a", 0.8052, 0.4769, 0.3745], ["O", "1a", 0.8695, 0.7015, 0.5958], ["O", "1a", 0.901, 0.4538, 0.1248]], "relaxed_in": "r²SCAN", "starting_structure": "a calculated one from the Alexandria database"}, "ground_state": {"method": "r²SCAN", "program": "dft", "energy_above_hull_meV_per_atom": 66, "magnetic_order": "ferromagnetic", "kind_of_order_is_decided_in_this_method": false}, "notes_on_the_results": {"notes": ["Spin–orbit coupling, which is left out, takes much of r²SCAN's gap, so the real masses may be far from these, and even several times lighter.", "HSE06 puts the conduction bottom near k = (−0.01, 0.36, 0.61), so the electrons' masses may differ from these.", "HSE06 puts the valence top at zone-boundary point k = (0.5, 0, −0.5), so the holes' masses may differ from these.", "The gap of these bands, 0.16 eV, is well under HSE06's, 0.93, but HSE06 can overstate the gaps of such compounds, so either may be the nearer.", "The real crystal may be a metal, without these band edges.", "The remaining notes are on the crystal's structure and ground state.", "The crystal's relaxation began in space group R3 with 10 atoms in the primitive cell, and didn't keep that symmetry.", "The magnetic order is undecided, since the lowest states are too close to rank with confidence.", "Without a U, the gap in r²SCAN of a compound with moments on an open d shell can be several times too narrow."], "on_the_method": {"known_error": "We have no test on magnets or on bands as narrow as its electrons' and holes', whose masses depend strongly on the functional, and whose real carriers often hop as small polarons."}}, "run_times": {"this_property": ["r²SCAN single point with band energies, 6 runs (20 atoms, 140 k-points, spin-polarised): from 76 s (bands at 2 k-points) to 3.5 min (bands at 320 k-points) on 16 vCPUs (Intel Xeon), summing to 16 min.", "BoltzTraP2, band interpolation and Boltzmann transport (20 atoms, 9 bands, 523 irreducible k-points): 12 s on 4 vCPUs (AMD EPYC).", "Together these used 4.3 vCPU-hours."]}}